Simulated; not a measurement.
{"step": "CH3CH2CH2N(CH3)CH3* → CH3CHCH2N(CH3)CH3* + H*", "face": "θ-CuAl₂(101)", "about": "Part of a network of reactions for the thermal atomic layer deposition of CuAl2 on itself. The slab was cut from the crystal at rev-vdW-DF2's lattice (a = 6.044, c = 4.870 Å), and is 6.3 Å thick, with its lowest 42% of atoms held and Al and Cu outermost. In rev-vdW-DF2 its surface energy is 20% above that of the lowest face that was tried, (001), at chemical potentials midway between those of the film's equilibria with its two neighbouring solids. In rev-vdW-DF2's tests of this slab with Cl, CO and an adatom, a finer k-mesh than the energies' moved an energy of adsorption by up to 0.03 eV (2.5%), a wider cell (where the site was the same) by 0.01 eV (1.1%), and more held layers by 0.11 eV (10.4%), where the percentages are of those energies' mean size. By rev-vdW-DF2's static energies this ending would take up more Al even at the film's Al-poor limit, so a lone fragment here binds to a face that would probably be partly covered. The film is taken to be this form of the crystal, though it may grow in another, or be amorphous.", "method": "Plane-wave PAW DFT in our DFT code. rev-vdW-DF2 made the structures and vibrations, from starts that learned potentials proposed, and r²SCAN+rVV10, optB88-vdW and RPBE are single points on those structures. optB88-vdW is close kin to rev-vdW-DF2, so their agreement shows little, and RPBE has no dispersion, so it binds large fragments too weakly. A star marks what is adsorbed. Each fragment is alone in its cell on a clean face, where a film that grows is crowded and rough. Energies are electronic, with no zero-point energy unless they say so. The slab is Al48Cu24, with its lowest 30 atoms held, in a cell of 1.41 nm² by 25 Å, with a dipole correction. Its k-mesh is 2×2 shifted for structures and 3×3 shifted for energies, which are extrapolated from a Gaussian smearing of 0.2 eV. Each energy had a search for lower electronic states. rev-vdW-DF2's also tested for a magnet, and the other methods have spin only where it found one. Wavenumbers are with the slab held still, so by the reduced mass the stretch of a bond to one of its atoms is too low, by up to about half where that atom is much the lighter. Reactants and products are each at their lowest found, and apart, from runs that aren't among those timed here. Free molecules and solids were relaxed in rev-vdW-DF2 too, in cells and meshes of their own, and each method has one cutoff for them and the slab. Atoms count as bonded within 1.22 times the sum of their covalent radii plus 0.1 Å, and hollows of different stacking aren't told apart.", "search": "The learned potential PET-MAD began 18 scans and 40 guesses with the bonds half made, and refined the lowest, which it also tried at 24 other places. Another learned potential climbed from 32 copies of the lowest tops. DFT tried 3 of the lowest paths, and a lower one may exist. Moves between sites and conformers are taken to be faster than the step. One calculator jumped between all these structures, which is the likely cause of any warning on its trajectory's energy.", "known_errors": ["Against 15 barriers of small molecules on Ru, Rh, Ir and NiAl, derived from measurements (three are those of functionals that match molecular beams, one of them RPBE), the mean absolute error was 0.41 eV (46% of the mean size) in rev-vdW-DF2, 0.50 (55%) in r²SCAN+rVV10, 0.35 (39%) in optB88-vdW and 0.16 (18%) in RPBE. On average rev-vdW-DF2 put the 7 from the gas 0.56 eV (77%) too low, the 5 splittings on the surface 0.29 eV (31%) too low and the 3 recombinations 0.28 eV (22%) too high. In rev-vdW-DF2, 29 differences between them of over 0.2 eV (0.87 on average) were 58% off, and 86% had the right sign. So rev-vdW-DF2 missed our pass mark (0.2 eV and 25%, with differences under 50% off and 85% right in sign). RPBE met it. Trends between faces are barely tested. No measured case had a halogen, a precursor or a large ligand, or was on Mo or a silicide.", "A random 162 steps were searched again on PET-MAD alone, about three times as hard and from another seed. In rev-vdW-DF2 its top was over 0.1 eV lower (about 14% of a typical barrier) in 24, and that much higher in 11. Only 10 of the lower ones were converged saddles that lead to the products, and those were at most 0.5 eV lower.", "As a test of the program alone, VASP made r²SCAN+rVV10 single points on the same structures for 1099 steps of smaller fragments without spin. Its barriers differed from our DFT code's by a mean 0.004 eV (0.6% of their mean size), and by at most 0.03."], "outcome": "The top is a saddle that was converged on DFT's forces, with a negative curvature along its mode. DFT relaxations from its two sides gave the structures before and after it. Those could stop at 0.05 eV/Å, so either may be a shelf and no true minimum.", "top_above_the_reactants_eV": {"rev-vdW-DF2": 1.61, "r²SCAN+rVV10": 1.48, "optB88-vdW": 1.69, "RPBE": 1.81, "range": "0.33 eV, 20% of their mean size (0.21 eV without RPBE)"}, "top_above_the_free_molecule_eV": {"rev-vdW-DF2": 0.42, "r²SCAN+rVV10": 0.09, "optB88-vdW": 0.43, "RPBE": 1.69, "range": "1.60 eV, 243% of their mean size (0.34 eV without RPBE)", "signs": "agree"}, "reaction_energy_eV": {"rev-vdW-DF2": 0.45, "r²SCAN+rVV10": 0.38, "optB88-vdW": 0.44, "RPBE": 0.67, "range": "0.29 eV, 60% of their mean size (0.07 eV without RPBE)", "signs": "agree"}, "rates": {"about": "By transition-state theory, at kT/h over the highest in free energy of the top and the two sides, with no tunnelling, diffusion or count of equivalent paths. Where two fragments meet, a constant is per site, and is to be multiplied by both coverages. The adsorbate's atoms vibrate harmonically on a rigid slab, with imaginary modes and those under 50 cm⁻¹ raised to that, which understates the entropy of what is loosely bound.", "°C": [200, 300, 400], "forward": {"rev-vdW-DF2_zero_point_change_to_the_top_eV": -0.18, "rev-vdW-DF2_prefactor_over_the_top_at_300_°C_per_s": "1.5e+12", "log10_rate_constant_per_s": {"rev-vdW-DF2": [-3.1, -0.4, 1.5], "r²SCAN+rVV10": [-1.7, 0.7, 2.5], "optB88-vdW": [-4.0, -1.1, 0.9], "RPBE": [-5.2, -2.2, 0.0], "range": [3.5, 2.9, 2.5], "range_without_RPBE": [2.3, 1.8, 1.6]}}, "backward": {"rev-vdW-DF2_zero_point_change_to_the_top_eV": -0.03, "rev-vdW-DF2_prefactor_over_the_top_at_300_°C_per_s": "1.5e+13", "log10_rate_constant_per_s": {"rev-vdW-DF2": [1.1, 3.3, 4.8], "r²SCAN+rVV10": [1.8, 3.8, 5.2], "optB88-vdW": [0.1, 2.4, 4.1], "RPBE": [1.3, 3.4, 4.9], "range": [1.7, 1.4, 1.1], "range_without_RPBE": [1.7, 1.4, 1.1]}}, "from_the_gas": {"about": "Of an ideal gas that is trapped at every collision, and then either leaves or takes this step, on 15 sites a nm².", "collisions_per_site_and_s_at_10_Pa": [8600.0, 7900.0, 7300.0], "log10_chance_per_collision": {"rev-vdW-DF2": [-9.1, -8.4, -7.8], "r²SCAN+rVV10": [-5.6, -5.5, -5.4], "optB88-vdW": [-9.2, -8.4, -7.9], "RPBE": [-22.7, -19.6, -17.4], "range": [17.1, 14.1, 12.0], "range_without_RPBE": [3.6, 2.9, 2.5]}}}, "in_rev-vdW-DF2": {"apart": {"CH3CH2CH2N(CH3)CH3*": "N to 1 Al", "CH3CHCH2N(CH3)CH3*": "C to 1 Al; N to 1 Al", "H*": "H to 1 Al and 1 Cu"}, "along_the_path": {"before": {"eV_against_the_top_on_the_structures_mesh": -1.54, "parting_C5–H6_Å": 1.11, "bonded": "N to 1 Al"}, "top": {"eV_against_the_top_on_the_structures_mesh": 0.0, "parting_C5–H6_Å": 1.61, "bonded": "C to 1 Cu; H to 1 Al and 1 Cu; N to 1 Al"}, "after": {"eV_against_the_top_on_the_structures_mesh": -0.4, "parting_C5–H6_Å": 2.33, "bonded": "C to 1 Cu; H to 1 Al and 1 Cu; N to 1 Al"}}, "at_the_top": {"bonds_to_the_slab_Å": {"C5–Cu(s)": [2.33], "H6–Cu(s)": [1.6], "H6–Al(s)": [1.89], "N11–Al(s)": [2.08]}, "own_bonds_Å": {"C1–C5": 1.53, "C5–C8": 1.52, "C8–N11": 1.49, "N11–C12": 1.49, "N11–C16": 1.49}, "bader_charge_e": -0.59, "bader_charges_e": {"C1": 0.02, "C5": -0.12, "C8": 0.29, "N11": -1.14, "C12": 0.27, "C16": 0.27}, "work_function_eV": {"clean": 4.6, "with_it": 3.57}, "d_band_centre_of_the_bonded_atoms_when_clean_eV": -3.3, "largest_move_of_a_slab_atom_Å": 0.25, "wavenumbers_cm-1": "889i 48 54 109 148 179 197 203 230 267 274 299 333 358 434 495 507 565 808 892 902 959 984 989 1014 1073 1089 1099 1157 1171 1214 1269 1292 1349 1365 1384 1404 1418 1423 1430 1435 1439 1443 1450 1557 2828 2906 2915 2919 2939 2960 2975 2989 3001 3004 3017 3028", "structure_Å": "C1 0.00 0.00 2.79; H2 -0.76 -0.64 2.31; H3 -0.34 1.04 2.69; H4 0.02 -0.25 3.87; C5 1.37 -0.22 2.16; H6 0.92 0.77 0.97; H7 2.10 0.52 2.52; C8 1.80 -1.63 2.50; H9 1.03 -2.35 2.17; H10 1.86 -1.71 3.61; N11 3.11 -2.12 1.97; C12 4.22 -1.25 2.41; H13 4.23 -1.17 3.51; H14 4.11 -0.25 1.97; H15 5.18 -1.68 2.07; C16 3.32 -3.49 2.52; H17 2.50 -4.15 2.19; H18 4.27 -3.90 2.12; H19 3.37 -3.46 3.62; Cu(s) 1.51 -0.18 -0.17; Al(s) 0.14 2.07 -0.16; Al(s) 3.04 -2.11 -0.11"}}, "notes": ["No barrier was sought between the gas and its adsorbed state."], "run_times": ["a search for a fragment's poses with the learned potential PET-MAD (91 atoms): 555 s on 16 vCPUs (Intel Xeon).", "a search for a step's saddles with the learned potential PET-MAD (91 atoms): 1,147 s on 16 vCPUs (AMD EPYC).", "rev-vdW-DF2 search for a saddle and its ends in our DFT code, with the learned potential PET-MAD choosing the steps, 2 runs (91 atoms): 678 to 794 s each on 16 vCPUs (Intel Xeon).", "rev-vdW-DF2 relaxation of a slab in our DFT code (72 atoms): 53 s on 16 vCPUs (Intel Xeon).", "rev-vdW-DF2 single point on a slab in our DFT code, with a search for lower electronic states, 3 runs (72 to 91 atoms): 18 to 532 s each on 16 vCPUs (AMD EPYC, Intel Xeon).", "r²SCAN+rVV10 single point on a slab in our DFT code, with a search for lower electronic states, 2 runs (72 to 91 atoms): 283 to 322 s each on 16 vCPUs (Intel Xeon).", "optB88-vdW single point on a slab in our DFT code, with a search for lower electronic states, 2 runs (72 to 91 atoms): 32 to 71 s each on 16 vCPUs (AMD EPYC, Intel Xeon).", "RPBE single point on a slab in our DFT code, with a search for lower electronic states, 2 runs (72 to 91 atoms): 27 to 63 s each on 16 vCPUs (AMD EPYC, Intel Xeon).", "searches for saddles and their ends with a learned potential, and not DFT (91 atoms): 26 s on one shared H100.", "rev-vdW-DF2 force constants of an adsorbate by finite differences in our DFT code, 4 runs (91 atoms): 439 to 709 s each on 16 vCPUs (Intel Xeon)."]}